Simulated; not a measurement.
{"series": "X–H → bare X + H in a nearby bond, in a cell of charge +1 (X is the site's own atom), at the dangling bond that H131 leaves in a stack of nitrided SiO₂ on Si(110), and in stacks of the same bonding, by the channel's share of Ge", "what_changes": "the channel's share of Ge", "about": "These values are gathered from the members' own records, and the series may have further members that aren't given here. A pair of members is compared in the methods that have both. The methods disagree on it if two put it in opposite orders, each by more than any stated margin, and it's otherwise too close to tell if one is within that margin. Signs are counted likewise. A percentage is null where the mean size is within the margin. Agreement between methods doesn't show that they're right.", "quantities": [{"quantity": "the barrier from the start, in eV", "methods_and_checks": ["Plane-wave PAW DFT, with waves that fade out about a cutoff of 510 eV and end at 561, the one k-point (¼, ¼, ¼) and 0.01 eV of Gaussian smearing. A learned potential proposed each route, and r²SCAN and HSE06 each relaxed its ends and its elastic band, unless a member's note says otherwise. The other hybrids are single points on HSE06's path, and the other functionals on r²SCAN's. Each member has its own lowest route, so the partner atoms can differ, as well as what the series changes. A route has a start and an end. Each is this route's own local minimum, with the reactants or the products side by side, and their lowest form can lie well under it. Against 10 measured activation energies of H₂'s reaction with dangling bonds and of the H's loss, with zero-point terms, HSE06 was 0.35 eV off on average (16% of their size). That missed our marks, but beat predicting no change between like cases. The others' mean misses were: HISS 0.36 eV (17%), r²SCAN 0.39 eV (18%). At the Si and Ge of a channel, its barriers counted from H₂ in the gas were on average 0.33 eV too low (21%), and its energies to free an H atom 0.48 eV too high (18%). Some of the measured barriers count from H₂ dissolved in the oxide, which could move that first error by 0.1 eV (6%) either way. Those are all in Si, SiGe, SiC or SiO₂, and no other material's, passivant's or step's energy was checked."], "members": [{"member": "0%: a dangling bond on N, backed by two Si, with Si", "note": "The hybrids' values are single points on r²SCAN's path. In HSE06, HISS and r²SCAN throughout the step a carrier stays in the stack's own bands, or on atoms further from the site, so the reacting atoms have another charge than the cell's, and the energies have no correction.", "HSE06": 3.22, "HISS": 3.48, "r²SCAN": 3.03}, {"member": "25%: a dangling bond on N, backed by two Si, with Si₀.₇₅Ge₀.₂₅", "note": "In r²SCAN N130 doesn't end bare, but bonded to Si1 too. In r²SCAN H236 ends on Si3 alone, and not midway in a bond. The hybrids' values are single points on r²SCAN's path. In HSE06, HISS and r²SCAN throughout the step a carrier stays in the stack's own bands, or on atoms further from the site, so the reacting atoms have another charge than the cell's, and the energies have no correction.", "HSE06": 3.24, "HISS": 3.49, "r²SCAN": 3.05}], "agreement": {"margin": 0.05, "all methods": {"on_each_member's_sign": {"agree": 2, "disagree": 0}, "on_each_pair's_order": {"agree": 0, "disagree": 0, "too_close_to_tell": 1}}, "HISS against HSE06": {"on_each_member's_sign": {"agree": 2, "disagree": 0}, "on_each_pair's_order": {"agree": 0, "disagree": 0, "too_close_to_tell": 1}, "mean_difference": 0.255, "mean_absolute_difference_as_percent_of_the_mean_size": 7.9, "mean_absolute_difference_in_changes_between_members_as_percent_of_their_mean_size": null}, "r²SCAN against HSE06": {"on_each_member's_sign": {"agree": 2, "disagree": 0}, "on_each_pair's_order": {"agree": 0, "disagree": 0, "too_close_to_tell": 1}, "mean_difference": -0.19, "mean_absolute_difference_as_percent_of_the_mean_size": 5.9, "mean_absolute_difference_in_changes_between_members_as_percent_of_their_mean_size": null}}}, {"quantity": "the reverse barrier, in eV", "methods_and_checks": ["Plane-wave PAW DFT, with waves that fade out about a cutoff of 510 eV and end at 561, the one k-point (¼, ¼, ¼) and 0.01 eV of Gaussian smearing. A learned potential proposed each route, and r²SCAN and HSE06 each relaxed its ends and its elastic band, unless a member's note says otherwise. The other hybrids are single points on HSE06's path, and the other functionals on r²SCAN's. Each member has its own lowest route, so the partner atoms can differ, as well as what the series changes. A route has a start and an end. Each is this route's own local minimum, with the reactants or the products side by side, and their lowest form can lie well under it. Against 10 measured activation energies of H₂'s reaction with dangling bonds and of the H's loss, with zero-point terms, HSE06 was 0.35 eV off on average (16% of their size). That missed our marks, but beat predicting no change between like cases. The others' mean misses were: HISS 0.36 eV (17%), r²SCAN 0.39 eV (18%). At the Si and Ge of a channel, its barriers counted from H₂ in the gas were on average 0.33 eV too low (21%), and its energies to free an H atom 0.48 eV too high (18%). Some of the measured barriers count from H₂ dissolved in the oxide, which could move that first error by 0.1 eV (6%) either way. Those are all in Si, SiGe, SiC or SiO₂, and no other material's, passivant's or step's energy was checked."], "members": [{"member": "0%: a dangling bond on N, backed by two Si, with Si", "note": "The hybrids' values are single points on r²SCAN's path. In HSE06, HISS and r²SCAN throughout the step a carrier stays in the stack's own bands, or on atoms further from the site, so the reacting atoms have another charge than the cell's, and the energies have no correction.", "HSE06": 1.01, "HISS": 1.18, "r²SCAN": 0.98}, {"member": "25%: a dangling bond on N, backed by two Si, with Si₀.₇₅Ge₀.₂₅", "note": "In r²SCAN N130 doesn't end bare, but bonded to Si1 too. In r²SCAN H236 ends on Si3 alone, and not midway in a bond. The hybrids' values are single points on r²SCAN's path. In HSE06, HISS and r²SCAN throughout the step a carrier stays in the stack's own bands, or on atoms further from the site, so the reacting atoms have another charge than the cell's, and the energies have no correction.", "HSE06": 2.51, "HISS": 2.69, "r²SCAN": 2.33}], "agreement": {"margin": 0.05, "all methods": {"on_each_member's_sign": {"agree": 2, "disagree": 0}, "on_each_pair's_order": {"agree": 1, "disagree": 0}}, "HISS against HSE06": {"on_each_member's_sign": {"agree": 2, "disagree": 0}, "on_each_pair's_order": {"agree": 1, "disagree": 0}, "mean_difference": 0.175, "mean_absolute_difference_as_percent_of_the_mean_size": 9.9, "mean_absolute_difference_in_changes_between_members_as_percent_of_their_mean_size": 0.7}, "r²SCAN against HSE06": {"on_each_member's_sign": {"agree": 2, "disagree": 0}, "on_each_pair's_order": {"agree": 1, "disagree": 0}, "mean_difference": -0.105, "mean_absolute_difference_as_percent_of_the_mean_size": 6.0, "mean_absolute_difference_in_changes_between_members_as_percent_of_their_mean_size": 10.0}}}, {"quantity": "the reaction energy, in eV", "methods_and_checks": ["Plane-wave PAW DFT, with waves that fade out about a cutoff of 510 eV and end at 561, the one k-point (¼, ¼, ¼) and 0.01 eV of Gaussian smearing. A learned potential proposed each route, and r²SCAN and HSE06 each relaxed its ends and its elastic band, unless a member's note says otherwise. The other hybrids are single points on HSE06's path, and the other functionals on r²SCAN's. Each member has its own lowest route, so the partner atoms can differ, as well as what the series changes. A route has a start and an end. Each is this route's own local minimum, with the reactants or the products side by side, and their lowest form can lie well under it. Against 10 measured activation energies of H₂'s reaction with dangling bonds and of the H's loss, with zero-point terms, HSE06 was 0.35 eV off on average (16% of their size). That missed our marks, but beat predicting no change between like cases. The others' mean misses were: HISS 0.36 eV (17%), r²SCAN 0.39 eV (18%). At the Si and Ge of a channel, its barriers counted from H₂ in the gas were on average 0.33 eV too low (21%), and its energies to free an H atom 0.48 eV too high (18%). Some of the measured barriers count from H₂ dissolved in the oxide, which could move that first error by 0.1 eV (6%) either way. Those are all in Si, SiGe, SiC or SiO₂, and no other material's, passivant's or step's energy was checked."], "members": [{"member": "0%: a dangling bond on N, backed by two Si, with Si", "note": "The hybrids' values are single points on r²SCAN's path. In HSE06, HISS and r²SCAN throughout the step a carrier stays in the stack's own bands, or on atoms further from the site, so the reacting atoms have another charge than the cell's, and the energies have no correction.", "HSE06": 2.21, "HISS": 2.3, "r²SCAN": 2.05}, {"member": "25%: a dangling bond on N, backed by two Si, with Si₀.₇₅Ge₀.₂₅", "note": "In r²SCAN N130 doesn't end bare, but bonded to Si1 too. In r²SCAN H236 ends on Si3 alone, and not midway in a bond. The hybrids' values are single points on r²SCAN's path. In HSE06, HISS and r²SCAN throughout the step a carrier stays in the stack's own bands, or on atoms further from the site, so the reacting atoms have another charge than the cell's, and the energies have no correction.", "HSE06": 0.73, "HISS": 0.8, "r²SCAN": 0.71}], "agreement": {"margin": 0.05, "all methods": {"on_each_member's_sign": {"agree": 2, "disagree": 0}, "on_each_pair's_order": {"agree": 1, "disagree": 0}}, "HISS against HSE06": {"on_each_member's_sign": {"agree": 2, "disagree": 0}, "on_each_pair's_order": {"agree": 1, "disagree": 0}, "mean_difference": 0.08, "mean_absolute_difference_as_percent_of_the_mean_size": 5.4, "mean_absolute_difference_in_changes_between_members_as_percent_of_their_mean_size": 1.4}, "r²SCAN against HSE06": {"on_each_member's_sign": {"agree": 2, "disagree": 0}, "on_each_pair's_order": {"agree": 1, "disagree": 0}, "mean_difference": -0.09, "mean_absolute_difference_as_percent_of_the_mean_size": 6.1, "mean_absolute_difference_in_changes_between_members_as_percent_of_their_mean_size": 9.5}}}]}